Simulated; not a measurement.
{"formula": "Ti4GaSiC2", "space_group": "P-6m2", "property": "optical response and colour of a metal", "method": {"name": "r²SCAN", "program": "dft", "known_error": "In our tests on 21 metals, its reflectance near 633 nm missed the measured one by 4 percentage points in the median, but by 19 to 28 in copper, TiN and AuAl₂, and in an earlier test by 38 in VN."}, "notes": ["The spectrum is that of independent particles, without local fields or spin–orbit coupling. The free electrons' damping isn't calculated, but taken as 0.1 eV. The transitions between bands are smeared by 0.1 eV, and their lifetimes, which would smooth peaks and dips, are left out.", "A reflectance is a flat surface's at normal incidence, and the colour is that of its mirror reflection in daylight. They and ε are means over polarisations. The film is free-standing and has that mean ε, and the sunlight is AM1.5G. The sphere is far smaller than the wavelength, and a value for a range is a mean over photon energy.", "The lowest plasmon is taken as the first energy at which ε₁ rises through zero with an ε₂ under 2, or under 5 if that zero is sharp. The strongest peak of energy loss can lie far higher. Over 8 eV ε₁ often grazes zero, so the plasmon can be many eV wide, and another zero could have counted. Its energy hasn't been tested against measurement."], "structure": {"cell": {"a": 3.06, "c": 13.047}, "sites": [["Ti", "2g", 0, 0, 0.3449], ["Ti", "2h", "1/3", "2/3", 0.1675], ["Ga", "1a", 0, 0, 0], ["Si", "1d", "1/3", "2/3", 0.5], ["C", "2i", "2/3", "1/3", 0.2544]], "relaxed_in": "r²SCAN", "starting_structure": "a calculated one from the Open Quantum Materials Database"}, "values": {"unscreened_plasma_energy_of_free_electrons_eV": 3.62, "least_unscreened_plasma_energy_over_polarisations_eV": 2.91, "polarisation_of_plasmon_and_onset": "across c", "lowest_plasmon_eV": 17.21, "interband_onset_eV": null, "reflectance_percent": {"450 nm": 45, "550 nm": 48, "633 nm": 51, "650 nm": 52}, "permittivity_at_633_nm": {"ε1": 1.4, "ε2": 18}, "interband_ε2": {"0.5 eV": 44, "0.75 eV": 33, "1 eV": 28, "1.25 eV": 26, "1.5 eV": 27, "2 eV": 18, "3 eV": 13, "5 eV": 12}, "colour_CIELAB": {"L*": 75, "a*": 0, "b*": 3, "C*": 3}, "sunlight_absorbed_by_an_opaque_piece_percent": 47, "daylight_through_a_10_nm_film_percent": 26, "width_of_hyperbolic_range_eV": 0.0, "absorption_of_a_small_sphere_in_water_um2_per_um3": {"400 to 700 nm": 14, "700 to 1350 nm": 4.9}, "mean_interband_ε2_from_800_to_2500_nm": 31}, "ground_state": {"method": "r²SCAN", "program": "dft", "energy_above_hull_meV_per_atom": 35, "magnetic_order": "none"}, "notes_on_the_results": {"notes": ["The free electrons' plasma energy is 3.62 eV (3.9 across c and 2.9 along c). The plasmon is given for light polarised across c, where the crystal conducts best. That polarisation's ε₁ first rises through zero at 0.76 eV, but with an ε₂ of 36 that is too damped to count as a plasmon. The lowest zero that is sharp, or has little loss, is the plasmon at 17.21 eV.", "For light polarised across c, the ε₂ of the transitions between bands is already over 1 at 0.3 eV, the lowest energy that is looked at, so no onset is given. A clear window, in which it stays under 1 just above the plasmon, is looked for only where the plasmon lies under 5 eV.", "At 633 nm, by axis, ε is −0.31 + 20i across c and 4.9 + 15i along c. Depending on the polarisation, it reflects 54% across c and 45% along c, a contrast of 9 points.", "The absorption of a small sphere of it in water has no strong, clear peak between 0.5 and 5 eV, but rises to 40 μm² per μm³ by 5 eV. The sphere's plasmon needs ε₁ near −3.5 and a small ε₂.", "From 4.31 eV to 5.75 eV, ε₁ is negative for one polarisation and positive for another, and that is the widest of several such stretches. But to count as hyperbolic it has to be larger in size than ε₂ in both, and no such range is 0.05 eV wide. Within that stretch it comes nearest at 5.12 eV, where ε is −3.3 + 11i across c and 3.8 + 12i along c."]}, "run_times": {"this_property": ["r²SCAN single point with independent-particle optics (8 atoms, 784 k-points, 92 bands, k·p interpolation between the k-points): 65 s on 4 vCPUs (AMD EPYC)."]}}